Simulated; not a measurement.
{"formula": "Y3Sb2S", "space_group": "Immm", "property": "optical response and colour of a metal", "method": {"name": "r²SCAN+rVV10", "program": "dft", "known_error": "In our tests on 21 metals, its reflectance near 633 nm missed the measured one by 4 percentage points in the median, but by 19 to 28 in copper, TiN and AuAl₂, and in an earlier test by 38 in VN."}, "notes": ["The spectrum is that of independent particles, without local fields or spin–orbit coupling. The free electrons' damping isn't calculated, but taken as 0.1 eV. The transitions between bands are smeared by 0.1 eV, and their lifetimes, which would smooth peaks and dips, are left out.", "A reflectance is a flat surface's at normal incidence, and the colour is that of its mirror reflection in daylight. They and ε are means over polarisations. The film is free-standing and has that mean ε, and the sunlight is AM1.5G. The sphere is far smaller than the wavelength, and a value for a range is a mean over photon energy.", "The lowest plasmon is taken as the first energy at which ε₁ rises through zero with an ε₂ under 2, or under 5 if that zero is sharp. The strongest peak of energy loss can lie far higher."], "structure": {"cell": {"a": 4.205, "b": 6.013, "c": 12.668}, "sites": [["Y", "2a", 0, 0, 0], ["Y", "4i", 0, 0, 0.3457], ["Sb", "4j", 0.5, 0, 0.1708], ["S", "2d", 0.5, 0, 0.5]], "relaxed_in": "r²SCAN+rVV10", "starting_structure": "a calculated one from the Alexandria database"}, "values": {"unscreened_plasma_energy_of_free_electrons_eV": 3.87, "least_unscreened_plasma_energy_over_polarisations_eV": 3.6, "polarisation_of_plasmon_and_onset": "along b", "lowest_plasmon_eV": 1.13, "interband_onset_eV": null, "width_of_clear_window_above_plasmon_eV": 0.0, "reflectance_percent": {"450 nm": 35, "550 nm": 34, "633 nm": 31, "650 nm": 31}, "permittivity_at_633_nm": {"ε1": 8.6, "ε2": 6.7}, "interband_ε2": {"0.5 eV": 8.1, "0.75 eV": 4.0, "1 eV": 2.3, "1.25 eV": 2.1, "1.5 eV": 4.1, "2 eV": 6.9, "3 eV": 9.4, "5 eV": 8.5}, "colour_CIELAB": {"L*": 65, "a*": -2, "b*": -2, "C*": 3}, "sunlight_absorbed_by_an_opaque_piece_percent": 62, "daylight_through_a_10_nm_film_percent": 43, "width_of_hyperbolic_range_eV": 0.0, "absorption_of_a_small_sphere_in_water_um2_per_um3": {"400 to 700 nm": 12, "700 to 1350 nm": 13}, "mean_interband_ε2_from_800_to_2500_nm": 3.6}, "ground_state": {"method": "r²SCAN+rVV10", "program": "dft", "energy_above_hull_meV_per_atom": 41, "magnetic_order": "none"}, "notes_on_the_results": {"notes": ["The free electrons' plasma energy is 3.87 eV (4.0 along a, 4.0 along b and 3.6 along c). The plasmon is given for light polarised along b, where the crystal conducts best. With the transitions between bands, the lowest plasmon lies at 1.13 eV, where that polarisation's ε₁ rises through zero and ε₂, with the free electrons' part, is 2.8. With such a loss a zero counts only if its width is under a fifth of its energy, and this one's width is 0.21 eV, which depends on the assumed damping. By axis, the lowest plasmons are: 1.21 eV along a, 1.13 eV along b and 1.17 eV along c.", "Up to 8 eV, the mean ε₂ of the transitions between bands has a local peak of 9.5 at 2.6 eV. For light polarised along b, the ε₂ of the transitions between bands is already over 1 at 0.3 eV, the lowest energy that is looked at, so no onset is given. It is over 1 at the plasmon, so no clear window, in which it would stay under 1, opens there.", "Between 0.5 and 5 eV, a small sphere of it in water absorbs with its most prominent peak at 1.07 eV, where its cross-section for each volume is 31 μm² per μm³ and ε is −4.2 + 3.3i for the polarisation that absorbs most. By 5 eV that cross-section has risen further, to 47. The sphere's plasmon needs ε₁ near −3.5 and a small ε₂.", "From 5.85 eV to 6.66 eV, ε₁ is negative for one polarisation and positive for another, and that is the widest of several such stretches. But to count as hyperbolic it has to be larger in size than ε₂ in both, and no such range is 0.05 eV wide. Within that stretch it comes nearest at 6.41 eV, where ε is −1.3 + 7.0i along a, 1.2 + 6.5i along b and −0.04 + 6.3i along c."]}, "run_times": {"this_property": ["r²SCAN+rVV10 single point with independent-particle optics (6 atoms, 432 k-points, 96 bands, k·p interpolation between the k-points): 98 s on 4 vCPUs (Intel Xeon)."]}}